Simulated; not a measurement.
{"material": "R32 Ni₃S₂(10-11) on Pnma Nb₂C(011)", "family": "joints between two conductors", "design": {"substrate": "Nb2C", "film": "Ni3S2", "fit": 1}, "method": "One abrupt interface between two stoichiometric slabs in vacuum, at 0 K, with the film strained to the substrate. Indices are on the axes of each space group's standard setting. Each crystal was relaxed beforehand in r²SCAN+rVV10 in VASP. The learned potential PET-MAD ranked its faces and endings, and with D3 chose the arrangement, and but for magnetic metals and some other magnets set the film's thinning and inner displacements and each slab's far face, which DFT holds as they are. r²SCAN+rVV10 in our DFT code (PAW, 480 eV, dipole correction) relaxed up to 6 Å on each side of the interface, and the same atoms of each slab alone, for up to three pairs of endings. The values are those of the pair with the highest work of separation less the cost of its two cuts, which is the potential's less what the bare slabs gain in DFT.", "check_against_measurements": {"summary": "The works were compared with published values for 30 pairs. The 6 pairs of solid elements, whose values rest on estimated surface energies, were 0.27 J/m² off (root mean square), but the 24 of a metal on a carbide, nitride or boride, mostly measured as liquid drops and then raised by 28% (the median by which the solid metals' calculated surface energies exceed their liquids' measured surface tensions), were 1.3 J/m² too high on average, and their differences hardly beat predicting none (1.15 against 1.26 J/m²). The work functions of 41 faces, nearly all of elements, were 0.31 eV off, and 0.11 eV too low on average. Works between other compounds, and the distance, are unchecked. About a fifth of the library was added after this comparison: most of its magnets, ordered alloys and semimetals, every crystal of over 24 atoms, and those with Pr, Nd or a noble gas.", "properties": {"work of separation": {"bar": "missed, with an error in a change of 1.18 J/m², against a bar of 0.45 and 1.44 for predicting no change", "least_change_taken_as_resolved": "1.45 J/m²"}, "contact potential": {"bar": "missed, with an error in a change of 0.41 eV, against a bar of 0.30 and 0.82 for predicting no change", "least_change_taken_as_resolved": "0.45 eV"}}}, "warnings": ["Nothing tests how far the two crystals would react in time, or whether this interface could be grown. Other faces, endings or oxygen contents can give very different values."], "caution": "Some of these results are doubtful; see the notes after them.", "substrate": {"formula": "Nb2C", "space_group": "Pnma", "lattice_lengths_A": [10.951, 3.088, 4.964], "face": "(011)", "cells_in_the_ending": 1, "outer_planes_before_relaxing": "Nb₂, C₂ at 0.6 Å, Nb₄ at 1.3 Å, C₂ at 1.9 Å (the cut goes through a plane of Nb₄, and leaves it partly filled, with Nb₂)", "on_the_relaxed_bare_face": "each element's outermost atom lies at a depth of 0.0 Å for Nb and 0.3 Å for C", "bare_work_function_eV": 3.9}, "film": {"formula": "Ni3S2", "space_group": "R32", "lattice_lengths_A": [5.659, 5.659, 7.032], "face": "(10-11)", "cells_in_the_ending": 1, "outer_planes_before_relaxing": "NiS, Ni at 1.0 Å, NiS at 2.0 Å", "on_the_relaxed_bare_face": "each element's outermost atom lies at a depth of 0.0 Å for S and 0.2 Å for Ni", "note": "The lattice lengths are the unstrained crystal's, and the bare levels the strained film's.", "bare_work_function_eV": 4.73}, "fit": "4 cells of Ni₃S₂(10-11) on 1 of Nb₂C(011), with [10-1-2] along [01-1], in 64.0 Å² and 120 atoms; the film is strained by +2.3% and −3.2% in the plane and +0.8% along its normal", "values": {"work_of_separation_J_per_m2": 3.29, "shortest_distance_across_A": 1.92, "contact_potential_eV": 0.83}, "standard_errors": {}, "definitions": {"work_of_separation_J_per_m2": "The energy to part the interface into two relaxed slabs, with the film still strained.", "shortest_distance_across_A": "The shortest distance between an atom of the substrate and one of the film.", "contact_potential_eV": "The film's work function less the substrate's, on the bare faces that join."}, "search": ["the learned potential PET-MAD, with D3's dispersion, relaxed 32 placings, and has a work of separation of 3.33 J/m² for this one", "Nb₂C ends, before relaxing and in one cell of its face, in Nb₂, C₂ at 0.6 Å, Nb₄ at 1.3 Å, C₂ at 1.9 Å (the cut goes through a plane of Nb₄, and leaves it partly filled, with Nb₂)", "Ni₃S₂ ends, before relaxing and in one cell of its face, in NiS, Ni at 1.0 Å, NiS at 2.0 Å", "Ni₃S₂ is chiral, and the search may have laid it in either hand"], "other_endings": [], "bonding": "shortest distance across 1.92 Å (Ni–C, the film's atom first); contacts within 1.17 times their covalent radii and 0.7 Å of both atoms' shortest: Ni–C 6.2 per nm² at 1.92–1.95 Å, S–Nb 12.5 per nm² at 2.43–2.78 Å, Ni–Nb 6.2 per nm² at 2.59–3.01 Å", "structure": {"cell_A": [[5.846, 0.0, 0.0], [0.0, 10.951, 0.0], [0.0, 0.0, 38.4]], "symbols": "Nb Nb C C Nb Nb Nb Nb C C Nb Nb Nb Nb C C Nb Nb Nb Nb C C Nb Nb Nb Nb C C Nb Nb Nb Nb C C Nb Nb Nb Nb C C Nb Nb Nb Nb C C Nb Nb Nb Nb C C Nb Nb Nb Nb C C Nb Nb Ni S Ni S Ni Ni S Ni S Ni Ni S Ni S Ni Ni S Ni S Ni Ni S Ni S Ni Ni S Ni S Ni Ni S Ni S Ni Ni S Ni S Ni Ni S Ni S Ni Ni S Ni S Ni Ni S Ni S Ni Ni S Ni S Ni", "substrate_atoms": 60, "positions_from_the_learned_potential_A": [[3.92, 8.67, 7.22], [1.0, 7.76, 7.21], [4.96, 6.78, 7.51], [2.04, 9.65, 7.51], [2.97, 0.43, 8.29], [0.05, 5.05, 8.29], [0.17, 10.44, 8.24], [3.09, 5.98, 8.24], [4.08, 4.09, 8.75], [1.15, 1.38, 8.75], [5.1, 2.23, 9.4], [2.17, 3.24, 9.4], [2.23, 8.68, 9.59], [5.15, 7.74, 9.59], [3.25, 6.8, 10.19], [0.33, 9.62, 10.19], [1.34, 0.49, 10.83], [4.27, 4.98, 10.83], [4.27, 10.46, 10.77], [1.35, 5.96, 10.77], [2.36, 4.11, 11.4], [5.28, 1.37, 11.39], [3.39, 2.23, 12.03], [0.47, 3.24, 12.03], [0.57, 8.71, 12.14], [3.5, 7.72, 12.14], [1.61, 6.84, 12.77], [4.53, 9.59, 12.77], [5.52, 0.5, 13.39], [2.6, 4.97, 13.39], [2.63, 10.45, 13.41], [5.55, 5.98, 13.41], [0.7, 4.11, 14.03], [3.63, 1.36, 14.03], [1.75, 2.23, 14.68], [4.67, 3.24, 14.68], [4.77, 8.71, 14.75], [1.85, 7.72, 14.74], [5.79, 6.83, 15.37], [2.88, 9.59, 15.4], [3.9, 0.49, 16.04], [0.97, 4.99, 16.01], [0.98, 10.46, 15.99], [3.88, 5.98, 16.0], [4.9, 4.13, 16.64], [2.01, 1.33, 16.68], [0.12, 2.27, 17.23], [2.99, 3.25, 17.27], [3.1, 8.71, 17.36], [0.18, 7.69, 17.34], [4.12, 6.82, 17.98], [1.22, 9.58, 17.95], [2.19, 0.47, 18.67], [5.12, 4.98, 18.59], [5.21, 10.4, 18.65], [2.28, 6.03, 18.76], [3.19, 4.12, 19.26], [0.29, 1.34, 19.18], [4.26, 2.24, 19.71], [1.37, 3.16, 19.93], [0.92, 3.47, 31.02], [0.04, 1.52, 31.19], [1.59, 0.25, 30.17], [3.12, 1.56, 29.12], [5.32, 0.9, 29.07], [0.88, 3.63, 27.12], [0.12, 1.57, 27.08], [1.62, 0.27, 26.09], [3.11, 1.56, 25.07], [5.24, 0.87, 25.06], [0.99, 3.63, 23.04], [5.85, 1.63, 23.09], [3.8, 10.5, 20.84], [2.51, 1.27, 21.2], [3.59, 4.95, 20.95], [0.92, 8.95, 31.02], [0.04, 6.99, 31.19], [1.59, 5.73, 30.17], [3.12, 7.04, 29.12], [5.32, 6.38, 29.07], [0.88, 9.1, 27.12], [0.12, 7.05, 27.08], [1.62, 5.75, 26.09], [3.1, 7.05, 25.12], [5.27, 6.36, 25.09], [0.81, 9.12, 23.05], [5.83, 7.07, 23.1], [1.53, 5.84, 22.0], [2.66, 7.33, 20.84], [1.38, 8.59, 19.57], [3.84, 6.21, 31.02], [2.96, 4.26, 31.19], [4.52, 2.99, 30.17], [0.2, 4.3, 29.12], [2.4, 3.64, 29.07], [3.81, 6.37, 27.12], [3.05, 4.31, 27.08], [4.54, 3.01, 26.09], [0.22, 4.3, 25.07], [2.36, 3.61, 25.09], [3.72, 6.27, 23.17], [3.02, 4.28, 23.05], [4.66, 3.14, 22.16], [5.78, 4.78, 20.99], [4.5, 7.76, 19.59], [3.84, 0.74, 31.02], [2.96, 9.73, 31.19], [4.52, 8.46, 30.17], [0.2, 9.77, 29.12], [2.4, 9.11, 29.07], [3.81, 0.89, 27.12], [3.05, 9.78, 27.08], [4.54, 8.49, 26.09], [0.2, 9.79, 25.09], [2.33, 9.1, 25.06], [3.73, 0.86, 23.03], [2.96, 9.74, 23.05], [4.34, 8.36, 22.04], [5.84, 9.51, 20.99], [0.31, 0.79, 21.06]], "relaxed_positions_A": [[3.92, 8.67, 7.22], [1.0, 7.76, 7.21], [4.96, 6.78, 7.51], [2.04, 9.65, 7.51], [2.97, 0.43, 8.29], [0.05, 5.05, 8.29], [0.17, 10.44, 8.24], [3.09, 5.98, 8.24], [4.08, 4.09, 8.75], [1.15, 1.38, 8.75], [5.1, 2.23, 9.4], [2.17, 3.24, 9.4], [2.23, 8.68, 9.59], [5.15, 7.74, 9.59], [3.25, 6.8, 10.19], [0.33, 9.62, 10.19], [1.34, 0.49, 10.83], [4.27, 4.98, 10.83], [4.27, 10.46, 10.77], [1.35, 5.96, 10.77], [2.36, 4.11, 11.4], [5.28, 1.37, 11.39], [3.39, 2.23, 12.03], [0.47, 3.24, 12.03], [0.57, 8.71, 12.14], [3.5, 7.72, 12.14], [1.61, 6.84, 12.77], [4.53, 9.59, 12.77], [5.52, 0.5, 13.39], [2.6, 4.97, 13.39], [2.63, 10.45, 13.41], [5.55, 5.98, 13.41], [0.7, 4.11, 14.03], [3.63, 1.36, 14.03], [1.74, 2.22, 14.65], [4.66, 3.25, 14.67], [4.79, 8.72, 14.76], [1.86, 7.7, 14.75], [5.8, 6.84, 15.4], [2.88, 9.59, 15.38], [3.9, 0.49, 16.03], [0.96, 4.99, 16.01], [0.99, 10.44, 16.0], [3.89, 5.98, 16.02], [4.9, 4.14, 16.66], [2.0, 1.32, 16.65], [0.12, 2.25, 17.24], [2.99, 3.25, 17.24], [3.11, 8.68, 17.34], [0.19, 7.7, 17.4], [4.12, 6.82, 18.04], [1.23, 9.55, 17.98], [2.2, 0.44, 18.62], [5.09, 4.98, 18.62], [5.2, 10.41, 18.63], [2.26, 6.01, 18.77], [3.15, 4.08, 19.18], [0.29, 1.31, 19.19], [4.31, 2.22, 19.71], [1.41, 3.09, 19.94], [0.54, 3.31, 31.0], [-0.35, 1.35, 31.17], [1.21, 0.09, 30.15], [2.74, 1.4, 29.11], [4.94, 0.74, 29.06], [0.5, 3.47, 27.1], [-0.26, 1.41, 27.07], [1.24, 0.11, 26.07], [2.74, 1.41, 25.07], [4.92, 0.73, 25.05], [0.61, 3.47, 22.96], [5.58, 1.39, 23.02], [3.61, 10.43, 20.77], [2.53, 1.29, 21.24], [3.36, 4.8, 20.95], [0.54, 8.79, 31.0], [-0.35, 6.83, 31.17], [1.21, 5.56, 30.15], [2.74, 6.87, 29.11], [4.94, 6.21, 29.06], [0.5, 8.94, 27.1], [-0.26, 6.88, 27.07], [1.24, 5.59, 26.07], [2.73, 6.89, 25.08], [4.9, 6.21, 25.03], [0.52, 8.97, 23.01], [5.54, 6.91, 23.03], [1.16, 5.69, 21.86], [2.61, 7.08, 20.96], [1.65, 8.7, 19.68], [3.46, 6.05, 31.0], [2.58, 4.09, 31.17], [4.14, 2.83, 30.15], [-0.19, 4.14, 29.11], [2.02, 3.48, 29.06], [3.43, 6.2, 27.1], [2.67, 4.15, 27.07], [4.16, 2.85, 26.07], [-0.17, 4.14, 25.05], [1.96, 3.47, 25.05], [3.37, 6.22, 23.04], [2.65, 4.2, 23.06], [4.15, 2.82, 22.22], [5.5, 4.3, 21.12], [4.28, 7.96, 19.58], [3.46, 0.57, 31.0], [2.58, 9.57, 31.17], [4.14, 8.3, 30.15], [-0.19, 9.61, 29.11], [2.02, 8.95, 29.06], [3.43, 0.73, 27.1], [2.67, 9.62, 27.07], [4.16, 8.32, 26.07], [-0.18, 9.62, 25.06], [1.96, 8.94, 25.06], [3.45, 0.62, 23.1], [2.65, 9.58, 23.08], [4.1, 8.32, 22.05], [5.69, 9.34, 20.93], [0.33, 0.6, 21.0]], "largest_force_eV_per_A": 0.021}, "notes_on_the_results": {"warnings": ["The joined cell has rearranged, moving an atom of Ni in Ni₃S₂ by 2.8 Å, and another search could end elsewhere."]}, "run_times": ["structure search with the learned potential PET-MAD and D3 (120 atoms): 217 s on 16 vCPUs (Intel Xeon).", "r²SCAN+rVV10 relaxation of a slab in our DFT code, 3 runs (60 to 120 atoms): 78 to 1,827 s each on 16 vCPUs (Intel Xeon).", "r²SCAN+rVV10 single point of a slab in our DFT code, 3 runs (60 to 120 atoms): 88 to 312 s each on 16 vCPUs (Intel Xeon)."]}